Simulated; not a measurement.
{"material": "amorphous Hf₇₆Ta₂₄ oxide", "family": "optical oxide films and glasses", "design": {"base": "Hf", "second": "Ta", "second_percent": 24, "third": null, "third_percent": 0, "fourth": null, "fourth_percent": 0}, "nominal_atomic_percent": {"Hf": 24.36, "O": 67.95, "Ta": 7.69}, "method": "One cell of this glass, which learned potentials quenched from the melt and DFT then relaxed. One cell's values scatter about the glass's. Springs kept the hot anions from pairing. So fast a quench leaves more disorder than a real glass has, and the composition may really crystallise or unmix. VASP then calculated the cells in r²SCAN+rVV10 at one k-point, without spin. A cell counts as relaxed if no force is over 0.15 eV/Å. A learned potential proposes how the ions follow a strain or a field, and directions in which it slides are pinned. That can leave one cell's modulus a fifth too high. The moduli are Voigt's averages, an upper bound. Neighbours are counted within 1.32 times the cation's usual distance to its three nearest anions, and their means are over the cations. The mean bond length averages each kind of bond's median. The formation energy is from the elements' crystals and molecules, whose runs had their own cutoff and k-meshes, with no correction. The electrons' responses are plain r²SCAN's. The spectrum is of independent electrons on a finer mesh, with the empty bands raised by HSE06's shift. Tauc's line is fitted where α is 30,000 to 200,000 per cm, and no gap is given where it ends well below the cells' lowest transitions. The index is at 633 nm, from ε∞ in a finite field, with that spectrum's dispersion.", "check_against_measurements": {"summary": "Against measurements on dense films and bulk glasses of oxides and oxynitrides, this method's mean error, and its root-mean-square error in a change, were: density 1% low and 5% (45 cases); Young's modulus 18% low and 21% (29 cases); index 1% high and 3% (34 cases); dielectric constant κ 3% low and 37% (76 cases); Tauc gap 13% low and 23% (31 cases, and 1 with no value). Over amorphous materials of all sorts, they were 1% high and 2% for 50 bond lengths, and 1% high and 13% for 53 coordination numbers. No formation energy or thermal conductivity was compared.", "properties": {"density": {"bar": "met", "least_change_taken_as_resolved": "12%"}, "Young's modulus": {"bar": "missed, with an error in a change of 21% (23% among films), against a bar of 11% and 64% for predicting no change", "least_change_taken_as_resolved": "26%"}, "refractive index": {"bar": "missed, with an error in a change of 4.1% among films, against a bar of 3.5% and 19% for predicting no change", "least_change_taken_as_resolved": "7%"}, "dielectric constant κ": {"bar": "missed, with an error in a change of 37% (45% among films), against a bar of 15% and 90% for predicting no change", "least_change_taken_as_resolved": "57%"}, "Tauc gap": {"bar": "missed, with an error in a change of 23%, against a bar of 9% and 39% for predicting no change", "least_change_taken_as_resolved": "26%"}, "mean bond length": {"bar": "missed, with an error in a change of 2.7% among films, against a bar of 2% and 22% for predicting no change", "least_change_taken_as_resolved": "4%"}, "mean coordination number": {"bar": "missed, with an error in a change of 13% (15% among films), against a bar of 10% and 69% for predicting no change", "least_change_taken_as_resolved": "17%"}}}, "atoms_in_the_cell": {"Hf": 25, "O": 70, "Ta": 8}, "density_g_per_cm3": 8.914, "youngs_modulus_gpa": 134.561, "mean_coordination": 6.212, "mean_bond_length_angstrom": 2.076, "formation_energy_ev_per_atom": -3.541, "static_dielectric_constant": 18.118, "refractive_index": 2.092, "tauc_gap_ev": 5.054, "bulk_modulus_gpa": 120.731, "shear_modulus_gpa": 51.194, "electronic_dielectric_constant": 4.236, "hse06_gap_between_levels_at_gamma_ev": 4.945, "failures": [], "structure_from_the_learned_potential": {"cubic_cell_side_angstrom": 10.958, "positions_angstrom": {"Hf": [[0.82, 4.453, 3.639], [8.143, 0.657, 0.703], [9.295, 7.067, 4.61], [5.432, 9.773, 10.443], [9.011, 6.028, 10.95], [3.097, 0.669, 8.062], [0.328, 2.888, 10.233], [3.481, 5.854, 2.759], [3.337, 9.799, 2.863], [10.636, 9.666, 3.336], [5.736, 2.831, 10.373], [1.8, 0.955, 4.872], [8.424, 0.941, 4.823], [6.534, 5.336, 3.054], [2.03, 7.727, 5.036], [5.027, 6.259, 10.116], [0.125, 2.888, 6.791], [5.642, 6.181, 6.159], [2.986, 3.992, 8.519], [10.709, 10.892, 8.506], [8.352, 4.155, 5.554], [8.263, 8.164, 7.997], [2.309, 9.801, 10.574], [8.752, 3.275, 2.033], [8.112, 4.365, 8.671]], "O": [[8.46, 6.459, 9.009], [6.811, 10.095, 1.263], [7.1, 4.991, 7.02], [1.727, 10.162, 8.573], [9.538, 4.186, 7.243], [10.47, 2.056, 8.59], [1.186, 2.868, 4.884], [1.552, 10.057, 1.66], [1.503, 2.151, 0.825], [6.163, 7.844, 10.922], [9.824, 9.149, 8.5], [7.479, 6.033, 4.794], [9.76, 10.428, 1.612], [0.405, 0.792, 3.289], [6.193, 7.236, 2.486], [0.163, 7.808, 4.087], [2.034, 2.208, 8.997], [4.326, 4.264, 10.103], [0.537, 0.07, 10.456], [7.396, 2.603, 0.658], [9.217, 7.609, 6.396], [3.865, 0.068, 9.797], [10.6, 3.818, 2.231], [3.978, 9.69, 7.25], [7.056, 2.52, 5.944], [8.716, 7.966, 0.42], [7.648, 3.732, 3.646], [6.694, 4.875, 10.148], [1.731, 9.828, 4.403], [10.057, 5.195, 4.634], [1.666, 7.854, 7.029], [1.498, 4.197, 7.221], [4.939, 5.714, 4.309], [8.772, 0.446, 7.155], [8.847, 0.298, 9.77], [3.897, 7.347, 6.069], [9.897, 1.896, 0.665], [4.049, 9.719, 1.023], [1.516, 4.489, 10.092], [6.859, 9.641, 8.682], [2.719, 3.783, 2.91], [6.38, 0.692, 10.262], [5.813, 0.577, 7.168], [1.588, 5.758, 1.952], [6.522, 8.187, 6.346], [2.954, 6.206, 9.064], [1.58, 8.01, 10.546], [5.187, 6.74, 8.14], [9.669, 10.373, 4.798], [4.559, 9.71, 4.472], [4.729, 2.03, 1.017], [4.566, 4.263, 6.664], [5.039, 2.619, 4.336], [8.136, 5.318, 1.679], [3.513, 1.33, 6.057], [3.134, 7.84, 3.225], [5.035, 4.418, 2.107], [9.609, 2.524, 5.311], [3.669, 6.414, 0.74], [8.336, 1.358, 2.818], [3.201, 0.961, 3.225], [2.086, 5.833, 4.476], [6.859, 10.713, 5.003], [10.848, 6.279, 0.25], [7.172, 2.549, 8.755], [3.975, 8.519, 9.627], [8.697, 8.381, 3.131], [9.542, 4.156, 10.167], [4.45, 2.388, 8.285], [0.906, 0.85, 6.718]], "Ta": [[7.419, 8.357, 1.645], [1.759, 6.202, 0.049], [0.421, 0.754, 1.366], [3.338, 7.831, 7.879], [7.429, 0.597, 8.433], [4.135, 2.605, 2.68], [5.162, 2.492, 6.301], [5.571, 9.803, 6.007]]}}, "structure_relaxed_by_dft": {"cubic_cell_side_angstrom": 10.94, "positions_angstrom": {"Hf": [[0.827, 4.453, 3.646], [8.132, 0.656, 0.703], [9.269, 7.057, 4.598], [5.416, 9.778, 10.429], [8.979, 6.032, 10.931], [3.094, 0.664, 8.045], [0.322, 2.886, 10.21], [3.482, 5.851, 2.76], [3.318, 9.784, 2.861], [10.635, 9.612, 3.274], [5.731, 2.833, 10.366], [1.786, 0.945, 4.866], [8.443, 0.919, 4.811], [6.531, 5.315, 3.048], [2.02, 7.715, 5.031], [5.011, 6.256, 10.103], [0.135, 2.883, 6.787], [5.63, 6.162, 6.144], [2.983, 3.995, 8.495], [10.694, 10.877, 8.498], [8.346, 4.144, 5.546], [8.238, 8.152, 7.982], [2.298, 9.792, 10.571], [8.755, 3.275, 2.019], [8.103, 4.368, 8.658]], "O": [[8.443, 6.45, 8.986], [6.79, 10.091, 1.262], [7.084, 4.975, 7.007], [1.729, 10.139, 8.573], [9.524, 4.168, 7.237], [10.438, 2.048, 8.578], [1.183, 2.856, 4.884], [1.522, 10.03, 1.678], [1.522, 2.162, 0.826], [6.153, 7.837, 10.906], [9.794, 9.144, 8.492], [7.455, 6.025, 4.79], [9.732, 10.419, 1.586], [0.399, 0.786, 3.291], [6.171, 7.212, 2.477], [0.162, 7.771, 4.07], [2.015, 2.214, 8.954], [4.324, 4.266, 10.07], [0.545, 0.096, 10.446], [7.4, 2.611, 0.641], [9.2, 7.582, 6.393], [3.861, 0.072, 9.784], [10.614, 3.793, 2.223], [3.975, 9.686, 7.247], [7.045, 2.509, 5.938], [8.703, 7.972, 0.394], [7.65, 3.719, 3.645], [6.696, 4.891, 10.153], [1.733, 9.799, 4.394], [10.038, 5.183, 4.624], [1.66, 7.831, 7.024], [1.493, 4.215, 7.206], [4.928, 5.684, 4.305], [8.758, 0.44, 7.124], [8.836, 0.31, 9.749], [3.904, 7.364, 6.048], [9.881, 1.902, 0.656], [4.024, 9.704, 1.019], [1.518, 4.481, 10.081], [6.838, 9.632, 8.673], [2.719, 3.782, 2.922], [6.369, 0.702, 10.241], [5.789, 0.58, 7.152], [1.585, 5.754, 1.964], [6.521, 8.172, 6.351], [2.941, 6.201, 9.061], [1.568, 8.006, 10.552], [5.172, 6.728, 8.125], [9.676, 10.329, 4.751], [4.551, 9.714, 4.46], [4.733, 2.006, 1.01], [4.542, 4.265, 6.671], [5.036, 2.609, 4.331], [8.141, 5.31, 1.691], [3.503, 1.322, 6.05], [3.141, 7.825, 3.23], [5.033, 4.401, 2.091], [9.603, 2.507, 5.31], [3.661, 6.394, 0.74], [8.337, 1.359, 2.802], [3.182, 0.959, 3.227], [2.095, 5.823, 4.48], [6.872, 10.682, 5.008], [10.82, 6.265, 0.272], [7.156, 2.553, 8.737], [3.972, 8.504, 9.615], [8.688, 8.354, 3.103], [9.532, 4.157, 10.159], [4.442, 2.378, 8.278], [0.899, 0.83, 6.712]], "Ta": [[7.391, 8.343, 1.624], [1.745, 6.189, 0.058], [0.417, 0.784, 1.376], [3.338, 7.819, 7.87], [7.421, 0.607, 8.416], [4.128, 2.599, 2.67], [5.153, 2.484, 6.295], [5.562, 9.788, 6.0]]}}, "run_times": ["melt and quench on the learned potential PET-MAD-S 1.6 (with VASP's single points, to correct its pressure), 6 runs (100 to 103 atoms): 6,326 to 9,209 s each on 4 vCPUs (AMD EPYC, Intel Xeon).", "r²SCAN+rVV10 relaxation in VASP, 6 runs (100 to 103 atoms): 501 to 1,853 s each on 16 vCPUs (AMD EPYC, Intel Xeon).", "r²SCAN response to a field in VASP, 4 runs (100 to 103 atoms): 961 to 1,873 s each on 16 vCPUs (AMD EPYC, Intel Xeon).", "r²SCAN+rVV10 force constants in VASP, 4 runs (100 to 103 atoms): 586 to 810 s each on 16 vCPUs (AMD EPYC, Intel Xeon).", "r²SCAN+rVV10 elastic constants in VASP, with no result: 1,499 s on 16 vCPUs (AMD EPYC).", "HSE06 levels in VASP, 4 runs (100 to 103 atoms): 308 to 365 s each on 16 vCPUs (AMD EPYC, Intel Xeon).", "r²SCAN optical spectrum in VASP, 4 runs (100 to 103 atoms): 833 to 1,070 s each on 16 vCPUs (AMD EPYC).", "r²SCAN+rVV10 elastic constants in VASP, 5 runs (103 atoms): 929 to 1,603 s each on 16 vCPUs (AMD EPYC, Intel Xeon)."]}